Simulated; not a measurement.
{"formula": "Y6Al2Sn", "space_group": "Immm", "property": "Bader charges", "method": {"name": "r²SCAN, with Bader's analysis of the density", "program": "our DFT code", "known_error": "In our tests on over 100 crystals, our DFT code's and VASP's mean charges of an element differed by 0.01 e in the median, and by about 0.3 e at most, in perchlorates, where our DFT code's match a calculation with all the electrons."}, "notes": ["Sites are numbered by element in the order of the structure's list, and are given only where an element's atoms differ by 0.05 e or more.", "A Bader charge is not an oxidation state: in a salt it's usually smaller, and in an alloy it also counts how the atoms share the space.", "Our own script averages the atoms' charges, and gives any maximum of the density on a bond between two like atoms of a non-metal or metalloid to those atoms.", "The values leave out spin–orbit coupling."], "caution": "Some of these results are doubtful; see the notes after them.", "structure": {"cell": {"a": 9.636, "b": 9.782, "c": 10.847}, "sites": [["Y", "8l", 0, 0.2024, 0.1773], ["Y", "8m", 0.3015, 0, 0.2415], ["Y", "8n", 0.3138, 0.2792, 0], ["Al", "4e", 0.1457, 0, 0], ["Al", "4i", 0, 0, 0.3808], ["Sn", "2b", 0, 0.5, 0.5], ["Sn", "2d", 0.5, 0, 0.5]], "relaxed_in": "r²SCAN", "starting_structure": "a calculated one from the Alexandria database"}, "values": {"mean_charges_e": null}, "ground_state": {"method": "r²SCAN", "program": "our DFT code", "energy_above_hull_meV_per_atom": 44, "magnetic_order": "antiferromagnetic"}, "notes_on_the_results": {"notes": ["A run for this analysis departs from the ground state's: a moment differs by 0.38 μB. So one of the two isn't converged, or they are in different states. For that reason its figures, which follow, don't count as the crystal's values.", "Bader charges, in e, as each element's mean: Y +1.09, Al −2.09 and Sn −2.37.", "Where an element's atoms differ, their charges by site are: Y1 +1.03, Y2 +0.96, Y3 +1.27, Al1 −2.03, Al2 −2.14, Sn1 −2.23 and Sn2 −2.51.", "The atoms' regions have mean volumes, in Å³, of: Y 23.1, Al 34.6 and Sn 47.7.", "The remaining notes are on the crystal's structure and ground state.", "Only some starts reach its moments, and DFT often gives such a metal moments that the real one lacks, so this one's may not be real."]}, "run_times": {"this_property": ["Our DFT code, r²SCAN single point with Bader charges (36 atoms, 96 k-points, spin-polarised): 21 min on 16 vCPUs (AMD EPYC)."]}}